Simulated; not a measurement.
{"formula": "CePtAl5", "space_group": "P4/mmm", "property": "orbital make-up of the electronic states", "method": {"name": "r²SCAN, with Löwdin's projections of the states", "program": "our DFT code", "known_error": "In our tests on 61 crystals, our DFT code and VASP agreed within 0.05 eV on a centre and 1 point on a share nine times in ten, but another choice of orbitals often changes a share by 10 to 60% of itself, and typically moves a centre by 0.1 eV, or by 0.3 for an early metal's d and 0.7 for a metal's p."}, "notes": ["Our DFT code projects the states on free atoms' orbitals, made orthogonal by Löwdin's method, and our own script averages over energy, so counts and shares are approximate.", "A shell's centre is the mean energy of the middle 80% of its filled states, over all its element's atoms, and its marks are the means around their 10% and 90% points. Its count includes its share of the bonds, so a formally empty shell has one too.", "Energies are from the Fermi level, and states are counted down to −12 eV, or −17 for Ce 5d and Al 3p. A shell may have gaps between its marks, so its centre is a mean and needn't be a level. Weight in a distant band can pull a mark far out, and the centre too.", "Densities of states are of both spins, and are converged to about 5%, except beside narrow peaks and in dips. Those at the Fermi level are averaged over about 0.1 eV, so beside a steep edge they take in its tail.", "The rest of the states lies in shells that aren't named, such as most elements' outer s, or in no orbital, as between the atoms. Most metals' empty p shells aren't projected on, so their neighbours' counts and shares take in part of that weight.", "The d shell of Ce is wide enough to take in part of the neighbours' states, so its weight in the filled states and at the Fermi level can be too high.", "These states are calculated without spin–orbit coupling, which would split Ce 4f and Pt 5d.", "The remaining notes are on the crystal's structure and ground state.", "r²SCAN leaves the 4f electron of trivalent Ce at the Fermi level, which can make an insulator a metal. A partly filled 4f shell has several states in r²SCAN, and a calculation can end in one that is up to 0.1 eV per atom above the lowest.", "r²SCAN can give a metal moments that are too large, or that the real one lacks, and can choose the wrong order."], "structure": {"cell": {"a": 4.344, "c": 6.954}, "sites": [["Ce", "1a", 0, 0, 0], ["Pt", "1b", 0, 0, 0.5], ["Al", "1c", 0.5, 0.5, 0], ["Al", "4i", 0, 0.5, 0.3016]], "relaxed_in": "r²SCAN", "starting_structure": "a calculated one from the Alexandria database"}, "values": {"filled_shells": {"Ce 5d": {"electrons_per_atom": 3.1, "centre_eV": -2.79, "lower_mark_eV": -6.2, "upper_mark_eV": -0.8}, "Ce 4f": {"electrons_per_atom": 1.1, "centre_eV": -0.45, "lower_mark_eV": -1.9, "upper_mark_eV": -0.1}, "Pt 5d": {"electrons_per_atom": 9.0, "centre_eV": -4.94, "lower_mark_eV": -6.4, "upper_mark_eV": -3.1}, "Al 3p": {"electrons_per_atom": 1.9, "centre_eV": -3.43, "lower_mark_eV": -7.3, "upper_mark_eV": -0.9}}, "states_at_the_fermi_level_per_eV_per_atom": 0.45, "mean_states_per_eV_per_atom_in_ranges_from_the_fermi_level": {"−1.5 to 0 eV": 0.39, "−0.3 to 0 eV": 0.51, "0 to 0.3 eV": 0.53, "0 to 1.5 eV": 1.32}, "shares_at_the_fermi_level_percent": {"Ce 4f": 49, "Al 3p": 29, "Ce 5d": 10, "Pt 5d": 3, "the rest": 9}, "states_at_the_fermi_level_per_eV_per_atom_of_its_element": {"Ce 5d": 0.32, "Ce 4f": 1.54, "Pt 5d": 0.088, "Al 3p": 0.18}}, "ground_state": {"method": "r²SCAN", "program": "our DFT code", "energy_above_hull_meV_per_atom": 47, "magnetic_order": "antiferromagnetic"}, "notes_on_the_results": {"notes": ["Within 1.5 eV of the Fermi level the density of states, per eV and atom and averaged over about 0.1 eV, is highest (2.39) at +1.10 eV. It stays above half of that from +0.68 to +1.48 eV. Within 1.5 eV of the Fermi level it is lowest (0.27) at −0.90 eV."]}, "run_times": {"this_property": ["Our DFT code, r²SCAN single point with density of states (14 atoms, 7×7×7 k-mesh, 12×12×12 k-mesh for the density of states, spin-polarised): 75 s on 16 vCPUs (Intel Xeon)."]}}